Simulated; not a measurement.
{"formula": "Sc2Ga2Al", "space_group": "Fdd2", "property": "orbital make-up of the electronic states", "method": {"name": "r²SCAN, with Löwdin's projections of the states", "program": "our DFT code", "known_error": "In our tests on 61 crystals, our DFT code and VASP agreed within 0.05 eV on a centre and 1 point on a share nine times in ten, but another choice of orbitals often changes a share by 10 to 60% of itself, and typically moves a centre by 0.1 eV, or by 0.3 for an early metal's d and 0.7 for a metal's p."}, "notes": ["Our DFT code projects the states on free atoms' orbitals, made orthogonal by Löwdin's method, and our own script averages over energy, so counts and shares are approximate.", "A shell's centre is the mean energy of the middle 80% of its filled states, over all its element's atoms, and its marks are the means around their 10% and 90% points. Its count includes its share of the bonds, so a formally empty shell has one too.", "Energies are from the Fermi level, and states are counted down to −17 eV. A shell may have gaps between its marks, so its centre is a mean and needn't be a level. Weight in a distant band can pull a mark far out, and the centre too.", "Densities of states are of both spins, and are converged to about 5%, except beside narrow peaks and in dips. Those at the Fermi level are averaged over about 0.1 eV, so beside a steep edge they take in its tail.", "The rest of the states lies in shells that aren't named, such as most elements' outer s, or in no orbital, as between the atoms. Most metals' empty p shells aren't projected on, so their neighbours' counts and shares take in part of that weight.", "The d shell of Sc is wide enough to take in part of the neighbours' states, so its weight in the filled states and at the Fermi level can be too high."], "values": {"filled_shells": {"Sc 3d": {"electrons_per_atom": 1.8, "centre_eV": -1.53, "lower_mark_eV": -5.1, "upper_mark_eV": -0.2}, "Ga 4s": {"electrons_per_atom": 1.1, "centre_eV": -6.56, "lower_mark_eV": -9.4, "upper_mark_eV": -2.4}, "Ga 4p": {"electrons_per_atom": 2.5, "centre_eV": -2.89, "lower_mark_eV": -7.1, "upper_mark_eV": -0.7}, "Al 3p": {"electrons_per_atom": 2.3, "centre_eV": -3.28, "lower_mark_eV": -7.9, "upper_mark_eV": -0.9}}, "states_at_the_fermi_level_per_eV_per_atom": 0.67, "mean_states_per_eV_per_atom_in_ranges_from_the_fermi_level": {"−1.5 to 0 eV": 0.59, "−0.3 to 0 eV": 0.62, "0 to 0.3 eV": 0.76, "0 to 1.5 eV": 0.5}, "shares_at_the_fermi_level_percent": {"Sc 3d": 67, "Ga 4p": 19, "Al 3p": 6, "Ga 4s": 2, "the rest": 6}, "states_at_the_fermi_level_per_eV_per_atom_of_its_element": {"Sc 3d": 1.13, "Ga 4s": 0.038, "Ga 4p": 0.31, "Al 3p": 0.19}}, "structure": {"cell": {"a": 9.562, "b": 14.212, "c": 5.468}, "sites": [["Sc", "16b", 0.0745, 0.1983, 0], ["Ga", "16b", 0.0685, 0.1206, 0.5125], ["Al", "8a", 0, 0, 0.1759]], "relaxed_in": "r²SCAN", "starting_structure": "a calculated one, made by putting other elements into a structure from the Materials Project or the Crystallography Open Database and relaxing it with the learned potential PET-OMat"}, "ground_state": {"method": "r²SCAN", "program": "our DFT code", "energy_above_hull_meV_per_atom": 57, "magnetic_order": "none"}, "notes_on_the_results": {"notes": ["Within 1.5 eV of the Fermi level the density of states, per eV and atom and averaged over about 0.1 eV, is highest (0.79) at +0.15 eV. It stays above half of that from −0.53 to +0.78 eV. Within 1.5 eV of the Fermi level it is lowest (0.25) at +1.10 eV.", "The remaining notes are on the crystal's structure and ground state.", "The crystal lies 57 meV per atom above another structure of this formula, one from Alexandria in space group P4/mbm."]}, "run_times": {"this_property": ["Our DFT code, r²SCAN single point with density of states (10 atoms, 8×8×8 k-mesh, 15×15×15 k-mesh for the density of states): 62 s on 16 vCPUs (AMD EPYC)."]}}